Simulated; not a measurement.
{"formula": "ZnMnCr2O6", "space_group": "R3", "property": "effective masses", "method": {"name": "r²SCAN+U without spin–orbit coupling or phonons, as the bare bands' conductivity masses, averaged over each edge's carriers at 300 K", "program": "The DFT code and BoltzTraP2 26.3.1"}, "notes": ["A carrier's mass is the harmonic mean over directions.", "The distance to the next band is the least at one k-point, among the states within 0.1 eV of the edge.", "A density-of-states mass is that of one band with both spins which would hold as many carriers.", "The moments are held in their order, which a real crystal may have lost at 300 K. Another order, even of nearly the same energy, can halve or double a heavy mass.", "These masses can depend strongly on the U, and with the same U two codes differed by a quarter in one of our tests. Real carriers in such a crystal may hop as small polarons, which are left out.", "Coordinates of k are in the reciprocal axes of the conventional cell.", "The remaining notes are on the crystal's structure and ground state.", "In our tests on oxides, the gap in r²SCAN with a U missed measured ones by 0.5 eV on average, and was about as often too wide as too narrow.", "r²SCAN+U can choose the wrong magnetic order, or give one to a crystal that really has none."], "caution": "Some of these results are doubtful; see the notes after them.", "values": {"electron_mass_mₑ": 4.1, "electron_masses_by_direction_mₑ": {"in the ab plane": 5.1, "along c": 2.9}, "electron_density_of_states_mass_mₑ": 5.1, "effective_density_of_conduction_states_at_300_K_per_cm3": 2.9e+20, "conduction_bottom_at": "zone-boundary point k = (0, 0.5, 1)", "distance_to_the_next_conduction_band_of_its_spin_eV": 0.27, "distance_to_the_conduction_bottom_of_the_other_spin_eV": 0.89, "hole_mass_mₑ": 8.9, "hole_masses_by_direction_mₑ": {"in the ab plane": 9.6, "along c": 7.8}, "hole_density_of_states_mass_mₑ": 16, "effective_density_of_valence_states_at_300_K_per_cm3": 1.6e+21, "valence_top_at": "near k = (0.37, −0.07, 0.28)", "distance_to_the_next_valence_band_of_its_spin_eV": 0.0, "distance_to_the_valence_top_of_the_other_spin_eV": 1.13}, "structure": {"cell": {"a": 4.999, "c": 13.525}, "sites": [["Zn", "3a", 0, 0, 0], ["Mn", "3a", 0, 0, 0.4803], ["Cr", "3a", 0, 0, 0.2822], ["Cr", "3a", 0, 0, 0.7903], ["O", "9b", 0.0161, 0.2998, 0.3861], ["O", "9b", 0.0205, 0.674, 0.5468]], "relaxed_in": "r²SCAN+U (U = 1.7 eV on Mn and 1 eV on Cr)", "starting_structure": "a calculated one from the Alexandria database"}, "ground_state": {"method": "r²SCAN+U", "program": "dft", "energy_above_hull_meV_per_atom": 48, "magnetic_order": "ferromagnetic"}, "notes_on_the_results": {"notes": ["HSE06 puts the valence top at zone-boundary point k = (0.5, 0, 0.5), so the holes' masses may differ from these.", "The gap of these bands, 1.55 eV, is well under HSE06's, 2.79, but HSE06 can overstate the gaps of such compounds, so either may be the nearer."], "on_the_method": {"known_error": "We have no test on magnets or on bands as narrow as its electrons' and holes', whose masses depend strongly on the functional and the U, and whose real carriers often hop as small polarons."}}, "run_times": {"this_property": ["r²SCAN+U single point with band energies, 6 runs (10 atoms, 8×8×8 k-mesh, spin-polarised): from 14 s (bands at 1 k-point) to 34 s (bands at 320 k-points) on 16 vCPUs (AMD EPYC), summing to 2.5 min.", "BoltzTraP2, band interpolation and Boltzmann transport (10 atoms, 6 bands, 447 irreducible k-points): 14 s on 4 vCPUs (AMD EPYC).", "Together these used 40 vCPU-minutes."]}}